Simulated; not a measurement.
{"formula": "BaCu3Rh4O12", "space_group": "Im-3", "property": "orbital make-up of the electronic states", "method": {"name": "r²SCAN+U (U = 3 eV on Cu), with Löwdin's projections of the states", "program": "our DFT code", "known_error": "In our tests on eleven compounds of Cr to Ni, VASP's U, which acts on other orbitals than our DFT code's, gave the d states 1 to 9 points more of the valence edge, in one made the lowest empty state another band's, and moved the d states' centre up by up to 0.4 eV and the anion's p down by up to 0.6 in the five where those were compared, while another choice of orbitals often changes a share by 10 to 60% of itself."}, "notes": ["Our DFT code projects the states on free atoms' orbitals, made orthogonal by Löwdin's method, and our own script averages over energy, so counts and shares are approximate.", "A shell's centre is the mean energy of the middle 80% of its filled states, over all its element's atoms, and its marks are the means around their 10% and 90% points. Its count includes its share of the bonds, so a formally empty shell has one too.", "What a shell has below the lowest energy that is counted, as in the 2s bands of N, O and F, is left out, so its count can be short.", "Energies are from the Fermi level, and states are counted down to −12 eV, or −17 for Ba 5p. A shell may have gaps between its marks, so its centre is a mean and needn't be a level. Weight in a distant band can pull a mark far out, and the centre too.", "The U lowers the filled states of the shell that it acts on and raises the empty ones, so these figures depend on its size.", "Densities of states are of both spins, and are converged to about 5%, except beside narrow peaks and in dips. Those at the Fermi level are averaged over about 0.1 eV, so beside a steep edge they take in its tail.", "The rest of the states lies in shells that aren't named, such as most elements' outer s, or in no orbital, as between the atoms. Most metals' empty p shells aren't projected on, so their neighbours' counts and shares take in part of that weight.", "The empty d shell of Ba is projected on for the shares, and not for the counts.", "The d shell of Ba is wide enough to take in part of the neighbours' states, so its weight at the Fermi level can be too high.", "These states are calculated without spin–orbit coupling, which would split Ba 5p.", "The remaining notes are on the crystal's structure and ground state.", "r²SCAN+U can choose the wrong magnetic order, or give one to a crystal that really has none."], "caution": "The crystal's structure or ground state is in some doubt; see the notes after the results.", "structure": {"cell": {"a": 7.511}, "sites": [["Ba", "2a", 0, 0, 0], ["Cu", "6b", 0, 0.5, 0.5], ["Rh", "8c", 0.25, 0.25, 0.25], ["O", "24g", 0, 0.1813, 0.3142]], "relaxed_in": "r²SCAN+U (U = 3 eV on Cu)", "starting_structure": "a calculated one from the Alexandria database"}, "values": {"filled_shells": {"Ba 5p": {"electrons_per_atom": 5.8, "centre_eV": -10.68, "lower_mark_eV": -10.9, "upper_mark_eV": -6.8}, "Cu 3d": {"electrons_per_atom": 9.2, "centre_eV": -3.63, "lower_mark_eV": -5.9, "upper_mark_eV": -1.9}, "Rh 4d": {"electrons_per_atom": 7.0, "centre_eV": -3.36, "lower_mark_eV": -6.8, "upper_mark_eV": -0.5}, "O 2p": {"electrons_per_atom": 4.9, "centre_eV": -3.89, "lower_mark_eV": -6.7, "upper_mark_eV": -0.9}}, "states_at_the_fermi_level_per_eV_per_atom": 0.33, "mean_states_per_eV_per_atom_in_ranges_from_the_fermi_level": {"−1.5 to 0 eV": 0.69, "−0.3 to 0 eV": 0.58, "0 to 0.3 eV": 0.23, "0 to 1.5 eV": 0.2}, "shares_at_the_fermi_level_percent": {"O 2p": 49, "Rh 4d": 45, "Cu 3d": 2, "Ba 5d": 1, "the rest": 3}, "states_at_the_fermi_level_per_eV_per_atom_of_its_element": {"Ba 5d": 0.059, "Cu 3d": 0.051, "Rh 4d": 0.74, "O 2p": 0.27}}, "ground_state": {"method": "r²SCAN+U", "program": "our DFT code", "energy_above_hull_meV_per_atom": 56, "magnetic_order": "ferromagnetic"}, "notes_on_the_results": {"notes": ["Within 1.5 eV of the Fermi level the density of states, per eV and atom and averaged over about 0.1 eV, is highest (0.90) at −0.50 eV. Within 1.5 eV of the Fermi level it is lowest (0.015) at +0.85 eV.", "The remaining notes are on the crystal's structure and ground state.", "The Rh ions lie on a symmetry axis and, by a rough count from the net moment, may have their d level partly filled, and no run started from a Jahn–Teller distortion that alternates from ion to ion. So r²SCAN+U could have missed a gap that needs such a distortion, or an order of the orbitals or charges.", "The electrons with a U may settle in several states, and this is the lowest that a search found in this cell.", "The crystal comes out as a metal with its U, which suits insulators: a U favours moments, and an order of charges or orbitals that would open a gap can be missed.", "The ground state leaves out spin–orbit coupling, which is strong on Rh, and can change or remove the moments, and with them the order and any gap."]}, "run_times": {"this_property": ["Our DFT code, r²SCAN+U single point with density of states, 2 runs (20 atoms, 7×7×7 k-mesh, 13×13×13 k-mesh for the density of states, spin-polarised): 46 to 96 s each on 16 vCPUs (Intel Xeon).", "Of these, the runs added for the analysis of the shells (methods run: r²SCAN+U) used 26 vCPU-minutes.", "Of these, the runs added for the analysis of the Fermi level (methods run: r²SCAN+U) used 12 vCPU-minutes.", "A calculation may also rest on runs that weren't added for it."]}}